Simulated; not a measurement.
{"formula": "HoTl3", "space_group": "Pm-3m", "property": "surface energy and work function", "of": {"face": "(1 0 0)", "terminations": ["HoTl, with 2 Tl at 2.36 Å beneath it as cut", "2 Tl, with HoTl at 2.36 Å beneath it as cut"]}, "method": {"name": "r²SCAN on a slab", "program": "our DFT code", "known_error": "In our r²SCAN tests, work functions were 0.2 eV too low on average and up to 0.7 (37 faces of 16 crystals), and five elements' mean surface energies within 21% of measurement; compounds' are untested."}, "notes": ["The surface stress is rough: in our test on one face of a metal, it went from 0.8 to 1.9 N/m with the mesh and the thickness.", "The cut breaks 18.0 Ho–Tl (3.33 Å) and 18.0 Tl–Tl (3.33 Å) bonds per nm², for the two new faces together.", "The slab's two sides differ, so its energy and stress are their means, and any pair of numbers is in the order of the terminations.", "The slab is bare and stoichiometric. A learned potential (PET-OMat) chose its cut and starting positions, from which r²SCAN relaxed it, with its middle held. A reconstruction may have been missed, and no other thickness was tried.", "The values leave out spin–orbit coupling.", "The remaining notes are on the crystal's structure and ground state.", "Ho is calculated as trivalent, with its 4f electrons held in the core, so their moment and levels are left out. Its PAW file is pslibrary's, regenerated with an added f projector that was set by agreement with VASP.", "The ground state's values with spin–orbit coupling are our DFT code's without it, plus the changes that VASP finds in r²SCAN, since our DFT code can't add it with our PAW files that hold 4f electrons in the core."], "caution": "The crystal's structure or ground state is in some doubt; see the notes after the results.", "values": {"mean_surface_energy_J_per_m2": 0.69, "work_function_eV": [3.54, 4.11], "mean_tensile_surface_stress_averaged_over_directions_N_per_m": 1.7, "outer_atoms_move_out_from_slab_middle_A": [{"Ho": -0.2, "Tl": 0.24}, {"Tl": 0.21}]}, "structure": {"cell": {"a": 4.709}, "sites": [["Ho", "1a", 0, 0, 0], ["Tl", "3c", 0, 0.5, 0.5]], "relaxed_in": "r²SCAN", "starting_structure": "a measured one from the Crystallography Open Database", "slab": {"atoms": 12, "thickness_A": 14.1, "surface_cell": {"a": 4.71, "b": 4.71, "gamma": 90.0}}}, "ground_state": {"method": "r²SCAN", "program": "our DFT code", "energy_above_hull_meV_per_atom": 0, "magnetic_order_without_4f_moments": "none"}, "notes_on_the_results": {"notes": ["Another cut of this face gives 0.77 J/m².", "The remaining notes are on the crystal's structure and ground state.", "Learned potentials relaxed some other structures of this formula and put them higher, and DFT didn't calculate them, so one may still be lower."]}, "run_times": {"this_property": ["The learned potential PET-OMat, first guess at the structure, which DFT may not use (4 atoms): 8 s on 4 vCPUs (AMD EPYC).", "The learned potential PET-OMat, screening and relaxations of candidate slabs, 3 runs (at most 112 atoms): from 23 s (1 face) to 54 s (9 faces) on 16 vCPUs, summing to 1.8 min.", "Our DFT code, r²SCAN relaxation in a fixed cell, 5 runs (cell with vacuum): from 17 s (12 atoms, 64 k-points, 5 steps) to 73 s (40 atoms, 24 k-points, 7 steps) on 16 vCPUs (Intel Xeon), summing to 3.6 min.", "Our DFT code, r²SCAN single point, 4 runs (cell with vacuum): from 41 s (24 atoms, 81 k-points) to 2.1 min (40 atoms, 54 k-points) on 16 vCPUs (Intel Xeon), summing to 6.0 min.", "Our DFT code, r²SCAN single point, 6 runs: from 24 s (4 atoms, 2,016 k-points) to 2.0 min (8 atoms, 1,080 k-points) on 4 vCPUs (Intel Xeon), summing to 7.1 min.", "Together these used 3.5 vCPU-hours.", "These runs were for 5 cuts of its faces together."]}}